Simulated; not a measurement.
{"formula": "SrCuPS4", "space_group": "I-4", "property": "relaxed structure and formation energy", "method": {"name": "r²SCAN+rVV10", "program": "dft", "known_error": "On compounds with a large volume per atom in our tests, it missed measured formation enthalpies by 0.06 eV per atom and volumes by 1.7% on average. Its competing phases and elements may have used one too. Put on one zero, their energies agreed within 0.13 meV per atom in nine of ten, but about one magnetic run in fifty ended in another state."}, "notes": ["A learned potential took the relaxation's first steps, and DFT finished it. No distortion of lower symmetry was looked for, except any that an order of spins or orbitals brings, so the crystal may be unstable against one.", "The hull is built from a list of measured and predicted phases of these elements, in the same method. Most of those were relaxed by a learned potential and then loosely by DFT, which in a few left the potential's cell as it was.", "In our tests the cohesive energies of 22 transition metals missed by 0.4 eV per atom on average, and a compound carries its elements' errors in proportion.", "Our list of phases has no other structure of this formula, so none was compared.", "r²SCAN+rVV10 puts Cu's and Ag's filled d levels too high, so such a compound's gap is typically 0.6 to 1.1 eV too narrow, and can close."], "structure": {"cell": {"a": 6.572, "c": 7.772}, "sites": [["Sr", "2a", 0, 0, 0], ["Cu", "2b", 0, 0, 0.5], ["P", "2c", 0, 0.5, 0.25], ["S", "8g", 0.1543, 0.2632, 0.3672]], "relaxed_in": "r²SCAN+rVV10", "before_relaxation": {"source": "a calculated one from the Alexandria database", "space_group": "I-4", "cell": {"a": 6.577, "c": 8.162}, "sites": [["Sr", "2a", 0, 0, 0], ["Cu", "2b", 0, 0, 0.5], ["P", "2c", 0, 0.5, 0.25], ["S", "8g", 0.1535, 0.2648, 0.3666]]}}, "values": {"formation_energy_eV_per_atom": -0.927, "energy_above_hull_meV_per_atom": 114, "cohesive_energy_eV_per_atom": 4.06, "band_gap_eV": 2.21, "gap_is_direct": false, "least_direct_gap_eV": 2.25, "density_g_per_cm3": 3.07, "volume_Å3_per_atom": 23.98, "magnetic_order": "none", "dimensions_of_bonding": 3, "is_polar": false, "nearest_neighbours_Å": {"P–S": 2.07, "Cu–S": 2.26, "Sr–S": 2.94}, "neighbours": {"Sr": "8 S (4 at 2.94 and 4 at 3.49 Å)", "Cu": "4 S at 2.26 Å [CuS₄ tetrahedron, angles 102 to 126°]", "P": "4 S at 2.07 Å", "S": "1 P at 2.07 Å, 1 Cu at 2.26 Å (P–S–Cu 124°) and 2 Sr at 2.94 and 3.49 Å"}, "shortest_distances_of_other_pairs_Å": {"Sr–P": 3.82, "Sr–Cu": 3.89}, "lowest_mixture_of_other_formulas": [{"formula": "Sr2P2S6", "space_group": "P2_1/c", "share_of_atoms": 0.714, "formation_energy_eV_per_atom": -1.341, "structure_is_from": "the Materials Project"}, {"formula": "CuS", "space_group": "R-3m", "share_of_atoms": 0.286, "formation_energy_eV_per_atom": -0.291, "structure_is_from": "our own calculations"}], "energy_above_that_mixture_meV_per_atom": 114}, "notes_on_the_results": {"notes": ["Through its 8 S, Sr shares edges with 2 Cu and 4 P, and corners with 8 Sr and 4 Cu. Through its 4 S, Cu shares edges with 2 Sr, and corners with 4 Sr and 4 P. Through its 4 S, P shares edges with 4 Sr, and corners with 4 Cu.", "The formation energy is relative to fcc Sr (ferromagnetic in r²SCAN+rVV10, unlike the real metal; the moments lower that metal by about 8 meV per Sr atom), fcc Cu, black P (measured enthalpies usually start from red P or else from white P, which lies higher) and orthorhombic S₈.", "The CuS in the mixture lies 8 meV per atom below a measured form, which is in space group P6_3/mmc (COD 9009723).", "No moments survive from a start with parallel spins.", "The band gap is indirect, from the zone-boundary point k = (0.5, 0.5, 0.5) to a point near k = (0.83, 0.17, 0). The least direct gap lies at a point near k = (0.11, 0.78, 0). Here k is in the reciprocal axes of the conventional cell."]}, "run_times": {"relaxation_and_ground_state": ["The learned potential PET-MAD, first guess at the structure, which DFT may not use (7 atoms): 15 s on 4 vCPUs (Intel Xeon).", "r²SCAN+rVV10 single point, 2 runs (7 atoms): 12 s (4×4×4 k-mesh, spin-polarised) and 15 s (6×6×6 k-mesh) on 4 vCPUs (AMD EPYC).", "r²SCAN+rVV10 relaxation (7 atoms, 4×4×4 k-mesh, 6 steps): 10 s on 4 vCPUs (AMD EPYC).", "r²SCAN+rVV10 single point with band energies, 3 runs (7 atoms, 4×4×4 k-mesh): from 10 s (bands at 39 k-points) to 14 s (bands at 45 k-points) on 4 vCPUs (AMD EPYC), summing to 35 s.", "Together these used 5.8 vCPU-minutes."]}}